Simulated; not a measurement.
{"formula": "LiZn", "space_group": "Fd-3m", "property": "Bader charges", "method": {"name": "r²SCAN, with Bader's analysis of the density", "program": "our DFT code", "known_error": "In our tests on over 100 crystals, our DFT code's and VASP's mean charges of an element differed by 0.01 e in the median, and by about 0.3 e at most, in perchlorates, where our DFT code's match a calculation with all the electrons."}, "notes": ["A Bader charge is not an oxidation state: in a salt it's usually smaller, and in an alloy it also counts how the atoms share the space.", "Our own script averages the atoms' charges, and gives any maximum of the density on a bond between two like atoms of a non-metal or metalloid to those atoms.", "Electrons between the atoms, as in an electride, count as an atom's unless the density has a maximum there."], "caution": "The crystal's structure or ground state is in some doubt; see the notes after the results.", "values": {"mean_charges_e": {"Li": 0.84, "Zn": -0.84}, "mean_basin_volumes_Å3": {"Li": 3.6, "Zn": 24.7}}, "structure": {"origin_choice": 2, "cell": {"a": 6.095}, "sites": [["Li", "8a", 0.125, 0.125, 0.125], ["Zn", "8b", 0.375, 0.375, 0.375]], "relaxed_in": "r²SCAN", "starting_structure": "a measured one from the Crystallography Open Database"}, "ground_state": {"method": "r²SCAN", "program": "our DFT code", "energy_above_hull_meV_per_atom": 0, "magnetic_order": "none"}, "notes_on_the_results": {"notes": ["The remaining notes are on the crystal's structure and ground state.", "Its volume ends 7% smaller than in the measured structure from which it began, which is beyond the usual error.", "Learned potentials relaxed some other structures of this formula and put them higher, and DFT didn't calculate them, so one may still be lower."]}, "run_times": {"this_property": ["Our DFT code, r²SCAN single point with Bader charges (4 atoms, 16×16×16 k-mesh): 6 s on 4 vCPUs (AMD EPYC)."]}}